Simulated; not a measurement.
{"material": "amorphous SiO₂/largely crystalline HfO₂ with an oxide layer of 75% B and 25% Hg", "family": "dipole layers between amorphous silica and largely crystalline hafnia", "design": {"dopant": "Hg", "codopant": "B", "share": 75}, "added_cations_1e14_per_cm2": {"B": 5.44, "Hg": 1.81}, "method": "Learned potentials made this structure. NEP89 quenched the two films, and PET-MAD relaxed them, and then, with every mass set to 25 u, melted the middle of the stack at 5000 K, held it at 3200 K for 4.5 ps, cooled it to 1400 K in 9 ps and then to 100 K, and relaxed it. r²SCAN at 500 eV (PAW, Γ point, dipole correction) then relaxed it for up to 12 steps, towards 0.12 eV/Å. Atoms tagged 0 stayed where the potentials put them, and those tagged 2 moved as one body. The undoped stacks' and crystalline oxides' values were calculated beforehand in the DFT code, with the same PAW files. A threshold shift is the vacuum step of a blank, which is the same stack with a layer of HfO₂, less this stack's.", "check_against_measurements": "This method missed its check: for six elements, differences between mean shifts were 0.32 V off, where 0.25 was allowed and predicting no change gives 0.44. That supports a large change's direction, and not its size. The other quantities are unchecked. No measured shift was compared for B. No measured shift was compared for Hg.", "limits": "There is no silicon channel, gate metal or fixed charge, and the layer was put at the interface by hand. The potentials have no explicit long-range electrostatics. PET-MAD's energies favour large dipoles more than r²SCAN's do, so it probably exaggerates differences between layers. The slab's free faces can set its gap. The melt's height is fixed by an assumed volume for each oxide, which the added thickness mostly repeats.", "note": "This is one small glass. Its step scatters from glass to glass by 0.6 to 1.2 V, depending on the layer, so only the mean of many is a prediction. A state's shares are as the DFT code divides it among the atoms, and another division would give other shares.", "zero_of_the_shifts": "The blank only adds HfO₂ to HfO₂, which should shift nothing, yet its vacuum step lies 0.26 ± 0.05 V from that of the stack with no layer, for an unknown cause. So the zero of these shifts is unsure by about that much, and those from the blank were mostly more negative than the measured ones.", "threshold_shift_of_all_cells_V": {"mean": -0.563, "standard_error": 0.1, "cells": 96, "mean_from_the_stack_with_no_layer": -0.303}, "r2SCAN": {"vacuum_step_hafnia_less_silica_eV": 0.536, "slab_gap_eV": 0.743, "highest_filled_state_shares": {"O": 0.95, "Si": 0.0, "Hf": 0.05, "B": 0.0, "Hg": 0.0}, "lowest_empty_state_shares": {"O": 0.52, "Si": 0.02, "Hf": 0.0, "B": 0.01, "Hg": 0.45}, "threshold_shift_V": -1.951, "largest_force_left_eV_per_angstrom": 0.096, "dopants": {"B": {"effective_coordination_number": 2.95, "oxygen_bond_angstrom": 1.365, "share_of_its_oxygens_on_Si": 0.44, "share_of_its_oxygens_on_Hf": 0.38}, "Hg": {"effective_coordination_number": 1.78, "oxygen_bond_angstrom": 2.045, "share_of_its_oxygens_on_Si": 0.5, "share_of_its_oxygens_on_Hf": 0.0}}, "Si_O_Si_bridges": 43, "oxygens_on_one_Si": 10, "O_O_bonds": 0}, "structure_from_the_learned_potentials": {"cell_angstrom": [10.5, 10.5, 29.0], "elements": "O O O O O Si Si O Si Si Si O Si Si O O O Si O Si Si O O Si Si Si O O O O O Si O O O O O O O O Si O O O Si O O O O O O O O Si O O O Si Si O Si Si Si O Si O Si O O O O O Hf O O O Hf O Hf O O O O O O O Hf O O O Hf Hf O O O O Hf O O O O O O Hf Hf O Hf O Hf O O Hf O O Hf Hf O O Hf O Hf O Hf O Hf O Hf O O Hf O Hf O O Hf O O O O O O O Hf Hf O B B B O O Hg O O O O O Hg B O B O O B", "tags": "1010110000001111001011010011000100110011101000010101110010110100101101102112222212121122122122212121111111122221112221122112111222121212212112111111111111111111111", "positions_angstrom": [[9.349, 7.247, 10.06], [6.463, 9.793, 5.395], [5.823, 7.2, 12.535], [7.145, 3.904, 5.776], [6.391, 4.891, 12.615], [9.324, 0.787, 9.119], [5.062, 9.721, 6.233], [4.737, 3.018, 6.319], [2.286, 0.317, 6.312], [1.471, 7.931, 7.581], [6.609, 5.971, 8.668], [3.157, 4.156, 8.049], [2.456, 5.633, 12.082], [8.517, 6.067, 10.758], [1.172, 8.146, 9.189], [3.668, 4.607, 12.444], [5.326, 6.929, 8.293], [5.747, 4.28, 6.51], [3.12, 7.102, 12.291], [3.699, 2.698, 7.508], [10.42, 8.454, 10.171], [5.214, 3.006, 11.125], [3.79, 0.089, 5.676], [5.106, 3.951, 12.493], [8.681, 3.822, 6.343], [6.807, 9.943, 8.662], [9.754, 9.899, 9.791], [2.055, 10.113, 11.96], [4.597, 8.189, 6.123], [6.177, 4.528, 8.061], [0.676, 4.201, 8.687], [4.085, 2.106, 10.28], [8.748, 3.639, 7.963], [8.982, 10.395, 5.456], [1.219, 5.36, 13.057], [6.98, 5.926, 10.197], [1.889, 9.407, 7.024], [8.011, 6.479, 7.947], [9.754, 2.166, 9.872], [7.651, 0.825, 9.107], [2.166, 4.201, 9.381], [4.516, 2.015, 8.727], [4.666, 1.451, 15.762], [9.978, 0.842, 7.672], [9.97, 1.032, 6.056], [5.452, 10.163, 7.772], [8.366, 7.775, 5.633], [2.629, 2.858, 10.255], [2.732, 6.909, 7.329], [0.149, 8.546, 11.763], [0.962, 0.732, 5.448], [0.796, 9.482, 14.195], [4.2, 0.646, 10.99], [0.612, 9.84, 12.634], [9.45, 2.54, 5.696], [2.49, 1.681, 7.186], [4.382, 9.231, 12.974], [7.912, 9.303, 5.974], [3.548, 10.476, 12.353], [6.468, 9.121, 9.984], [9.066, 6.73, 6.687], [4.367, 7.591, 13.224], [4.341, 6.862, 6.984], [4.889, 5.607, 6.079], [4.013, 2.206, 14.502], [9.337, 5.275, 6.006], [9.734, 3.684, 9.243], [3.474, 1.161, 13.422], [0.046, 7.358, 7.018], [2.195, 5.412, 10.458], [9.231, 4.646, 10.45], [7.828, 9.237, 7.607], [9.635, 9.388, 22.065], [0.668, 2.863, 16.193], [1.946, 9.172, 19.088], [0.248, 0.638, 21.786], [6.966, 7.637, 23.156], [5.815, 2.388, 23.595], [4.376, 2.386, 22.076], [3.007, 9.379, 23.538], [1.163, 3.924, 18.783], [0.563, 5.888, 23.601], [8.937, 4.895, 14.516], [5.816, 5.891, 23.595], [4.253, 9.428, 20.04], [9.527, 9.298, 19.899], [6.967, 4.138, 23.161], [3.006, 5.882, 23.549], [6.852, 2.377, 19.296], [0.248, 4.136, 21.789], [9.632, 2.388, 22.068], [0.122, 5.721, 18.273], [2.97, 0.636, 21.59], [5.496, 4.136, 21.78], [3.007, 2.378, 23.554], [4.145, 0.378, 17.792], [9.634, 5.888, 22.064], [3.762, 2.44, 19.816], [0.563, 2.385, 23.605], [6.716, 5.613, 16.573], [6.897, 5.891, 19.436], [9.54, 8.072, 15.003], [7.368, 7.49, 14.797], [8.484, 6.211, 15.931], [0.276, 4.386, 14.564], [8.093, 6.481, 12.271], [7.839, 0.654, 19.48], [5.497, 7.634, 21.77], [4.378, 5.884, 22.075], [2.973, 7.624, 21.59], [8.254, 2.392, 23.533], [4.838, 6.109, 16.503], [1.863, 6.408, 18.846], [4.148, 5.858, 20.013], [1.715, 7.633, 23.175], [1.714, 4.133, 23.181], [8.223, 4.138, 21.576], [9.073, 7.189, 17.784], [3.371, 7.675, 19.358], [8.223, 0.642, 21.576], [6.964, 0.638, 23.159], [0.166, 5.646, 16.253], [0.218, 9.798, 18.368], [8.254, 9.388, 23.526], [3.125, 4.304, 19.239], [3.866, 4.635, 17.431], [7.812, 4.131, 19.524], [2.971, 4.126, 21.597], [0.564, 9.386, 23.603], [4.38, 9.384, 22.067], [1.16, 1.058, 18.847], [1.716, 0.634, 23.177], [9.37, 2.43, 19.974], [0.251, 7.638, 21.781], [7.952, 7.572, 19.458], [5.816, 9.388, 23.589], [8.255, 5.892, 23.528], [7.042, 9.353, 19.213], [8.225, 7.636, 21.574], [9.186, 0.745, 17.933], [9.47, 5.871, 19.981], [5.494, 0.638, 21.774], [10.336, 2.496, 18.184], [3.085, 0.497, 19.456], [10.143, 0.602, 12.397], [3.776, 1.003, 16.696], [9.802, 1.831, 12.947], [6.747, 6.198, 12.531], [0.456, 9.191, 16.51], [5.186, 3.068, 13.832], [7.239, 9.245, 11.828], [2.407, 1.268, 16.478], [0.18, 2.616, 13.581], [4.456, 7.533, 17.721], [8.208, 9.427, 13.557], [9.08, 4.14, 17.925], [7.26, 1.625, 11.451], [8.295, 8.366, 14.383], [4.301, 6.95, 14.693], [0.123, 8.93, 15.249], [2.696, 3.089, 14.982], [8.517, 2.318, 12.866], [1.904, 2.39, 15.893]]}, "structure_after_r2SCAN": {"cell_angstrom": [10.5, 10.5, 29.0], "elements": "O O O O O Si Si O Si Si Si O Si Si O O O Si O Si Si O O Si Si Si O O O O O Si O O O O O O O O Si O O O Si O O O O O O O O Si O O O Si Si O Si Si Si O Si O Si O O O O O Hf O O O Hf O Hf O O O O O O O Hf O O O Hf Hf O O O O Hf O O O O O O Hf Hf O Hf O Hf O O Hf O O Hf Hf O O Hf O Hf O Hf O Hf O Hf O O Hf O Hf O O Hf O O O O O O O Hf Hf O B B B O O Hg O O O O O Hg B O B O O B", "tags": "1010110000001111001011010011000100110011101000010101110010110100101101102112222212121122122122212121111111122221112221122112111222121212212112111111111111111111111", "positions_angstrom": [[9.39, 7.261, 10.057], [6.463, 9.793, 5.395], [5.883, 7.236, 12.532], [7.145, 3.904, 5.776], [6.451, 4.931, 12.593], [9.313, 0.795, 9.118], [5.062, 9.721, 6.233], [4.737, 3.018, 6.319], [2.286, 0.317, 6.312], [1.471, 7.931, 7.581], [6.609, 5.971, 8.668], [3.157, 4.156, 8.049], [2.52, 5.657, 12.075], [8.542, 6.088, 10.75], [1.185, 8.17, 9.182], [3.737, 4.628, 12.406], [5.326, 6.929, 8.293], [5.747, 4.28, 6.51], [3.191, 7.12, 12.275], [3.699, 2.698, 7.508], [10.442, 8.482, 10.178], [5.272, 3.065, 11.056], [3.79, 0.089, 5.676], [5.178, 3.988, 12.45], [8.681, 3.822, 6.343], [6.807, 9.943, 8.662], [9.751, 9.91, 9.785], [2.116, 10.168, 11.933], [4.597, 8.189, 6.123], [6.177, 4.528, 8.061], [0.676, 4.201, 8.687], [4.113, 2.136, 10.284], [8.748, 3.639, 7.963], [8.982, 10.395, 5.456], [1.29, 5.378, 13.044], [7.005, 5.944, 10.188], [1.889, 9.407, 7.024], [8.011, 6.479, 7.947], [9.758, 2.172, 9.862], [7.649, 0.833, 9.087], [2.171, 4.207, 9.386], [4.516, 2.015, 8.727], [4.862, 1.514, 15.74], [9.978, 0.842, 7.672], [9.97, 1.032, 6.056], [5.452, 10.163, 7.772], [8.366, 7.775, 5.633], [2.647, 2.87, 10.259], [2.732, 6.909, 7.329], [0.204, 8.604, 11.758], [0.962, 0.732, 5.448], [0.88, 9.577, 14.184], [4.263, 0.701, 11.022], [0.679, 9.903, 12.627], [9.45, 2.54, 5.696], [2.49, 1.681, 7.186], [4.436, 9.252, 12.962], [7.912, 9.303, 5.974], [3.605, 10.506, 12.371], [6.497, 9.139, 10.0], [9.066, 6.73, 6.687], [4.429, 7.617, 13.226], [4.341, 6.862, 6.984], [4.889, 5.607, 6.079], [4.153, 2.227, 14.493], [9.337, 5.275, 6.006], [9.736, 3.688, 9.243], [3.536, 1.163, 13.466], [0.046, 7.358, 7.018], [2.226, 5.427, 10.448], [9.235, 4.657, 10.437], [7.828, 9.237, 7.607], [9.879, 9.524, 22.111], [0.872, 2.992, 16.213], [2.18, 9.318, 19.1], [0.492, 0.774, 21.832], [7.211, 7.774, 23.202], [6.06, 2.524, 23.641], [4.62, 2.522, 22.122], [3.251, 9.516, 23.584], [1.379, 4.063, 18.803], [0.807, 6.025, 23.647], [9.058, 4.966, 14.58], [6.06, 6.028, 23.641], [4.474, 9.556, 20.077], [9.779, 9.43, 19.931], [7.212, 4.275, 23.207], [3.25, 6.019, 23.595], [7.099, 2.499, 19.354], [0.493, 4.273, 21.835], [9.877, 2.525, 22.114], [0.339, 5.85, 18.302], [3.214, 0.773, 21.636], [5.74, 4.272, 21.826], [3.251, 2.515, 23.6], [4.395, 0.544, 17.844], [9.878, 6.025, 22.11], [3.974, 2.579, 19.854], [0.808, 2.522, 23.651], [6.851, 5.735, 16.596], [7.142, 6.022, 19.483], [9.634, 8.233, 15.089], [7.514, 7.526, 14.746], [8.627, 6.313, 15.996], [0.388, 4.464, 14.634], [8.149, 6.516, 12.257], [8.082, 0.777, 19.533], [5.741, 7.771, 21.816], [4.623, 6.02, 22.121], [3.217, 7.76, 21.636], [8.499, 2.528, 23.579], [4.966, 6.213, 16.542], [2.06, 6.558, 18.876], [4.365, 5.991, 20.047], [1.96, 7.77, 23.221], [1.958, 4.269, 23.227], [8.468, 4.274, 21.622], [9.258, 7.288, 17.798], [3.584, 7.807, 19.409], [8.467, 0.778, 21.622], [7.208, 0.775, 23.205], [0.358, 5.762, 16.242], [0.448, 9.936, 18.402], [8.499, 9.525, 23.572], [3.33, 4.433, 19.313], [4.043, 4.735, 17.471], [8.046, 4.258, 19.582], [3.215, 4.262, 21.643], [0.809, 9.522, 23.648], [4.624, 9.521, 22.113], [1.387, 1.192, 18.89], [1.96, 0.77, 23.223], [9.61, 2.575, 20.012], [0.496, 7.775, 21.827], [8.194, 7.696, 19.519], [6.06, 9.524, 23.635], [8.5, 6.028, 23.574], [7.291, 9.48, 19.27], [8.47, 7.772, 21.62], [9.427, 0.875, 17.975], [9.719, 6.012, 20.011], [5.738, 0.774, 21.82], [10.554, 2.623, 18.242], [3.31, 0.631, 19.513], [10.224, 0.674, 12.366], [4.002, 1.135, 16.744], [9.908, 1.892, 12.952], [6.809, 6.24, 12.545], [0.664, 9.322, 16.52], [5.311, 3.032, 13.726], [7.32, 9.282, 11.83], [2.631, 1.437, 16.557], [0.262, 2.653, 13.632], [4.628, 7.654, 17.73], [8.341, 9.483, 13.52], [9.292, 4.27, 17.95], [7.3, 1.766, 11.497], [8.42, 8.441, 14.384], [4.376, 6.979, 14.689], [0.245, 9.062, 15.291], [2.886, 3.174, 14.962], [8.634, 2.42, 12.838], [2.112, 2.524, 15.927]]}, "run_times": ["melt and quench of 2 cells with the learned potential PET-MAD, 64 runs (163 atoms): 2,008 to 6,392 s each on 4 vCPUs (AMD EPYC, Intel Xeon).", "r²SCAN relaxation, 120 runs (163 atoms): 135 to 1,587 s each on 16 vCPUs (AMD EPYC, Intel Xeon).", "HSE06 single point, 3 runs (163 atoms): 745 to 1,022 s each on 16 vCPUs (Intel Xeon)."]}